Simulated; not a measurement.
{"formula": "AgSn(SO4)2", "space_group": "R-3", "property": "effective masses", "method": {"name": "r²SCAN without spin–orbit coupling or phonons, as the bare bands' conductivity masses, averaged over each edge's carriers at 300 K", "program": "The DFT code and BoltzTraP2 26.3.1", "known_error": "We have no test on magnets or on bands as narrow as its holes', whose masses depend strongly on the functional, and whose real carriers often hop as small polarons."}, "notes": ["A carrier's mass is the harmonic mean over directions.", "The distance to the next band is the least at one k-point, among the states within 0.1 eV of the edge.", "The moments are held in their order, which a real crystal may have lost at 300 K. Another order, even of nearly the same energy, can halve or double a heavy mass.", "Values are capped at 50 mₑ. A heavier mass is only rough, and the interpolation's noise can make it far too light.", "The remaining notes are on the crystal's structure and ground state.", "r²SCAN can choose the wrong magnetic order, or give one to a crystal that really has none."], "caution": "Some of these results are doubtful; see the notes after them.", "values": {"electron_mass_mₑ": 1.4, "electron_masses_by_direction_mₑ": {"in the ab plane": 1.1, "along c": 3.0}, "electron_density_of_states_mass_mₑ": 1.2, "effective_density_of_conduction_states_at_300_K_per_cm3": 3.3e+19, "distance_to_the_next_conduction_band_of_its_spin_eV": 2.24, "hole_mass_mₑ": 10, "hole_masses_by_direction_mₑ": {"in the ab plane": 7.0, "along c": "over 50"}, "hole_density_of_states_mass_mₑ": 21, "effective_density_of_valence_states_at_300_K_per_cm3": 2.4e+21, "distance_to_the_next_valence_band_of_its_spin_eV": 1.84}, "structure": {"cell": {"a": 4.923, "c": 21.672}, "sites": [["Ag", "3a", 0, 0, 0], ["Sn", "3b", 0, 0, 0.5], ["S", "6c", 0, 0, 0.2529], ["O", "6c", 0, 0, 0.3197], ["O", "18f", 0.0093, 0.2897, 0.7714]], "relaxed_in": "r²SCAN", "starting_structure": "a calculated one from the Alexandria database"}, "ground_state": {"method": "r²SCAN", "program": "dft", "energy_above_hull_meV_per_atom": 108, "magnetic_order": "antiferromagnetic"}, "notes_on_the_results": {"notes": ["Holes: 6.98 mₑ in the ab plane and 3300 along c, with a harmonic mean of 10.5. Their density-of-states mass, with all bands and valleys, is 21.0 mₑ. At the edge's own wavevector, the next band of its spin lies 1.96 eV lower. Among the states within 0.1 eV of the edge, that vertical distance falls to about 1.84 eV.", "The gap of these bands, 0.35 eV, is well under HSE06's, 1.11, so their edges may be other states than the real ones, or have other shapes.", "The magnetic cell is twice as large as the crystal's primitive cell. That folds the bands, so the next band can be the same one, brought from another wavevector.", "The remaining notes are on the crystal's structure and ground state.", "In r²SCAN, a gap as narrow as this crystal's is often half the real one, or less."]}, "run_times": {"this_property": ["r²SCAN single point with band energies, 6 runs (24 atoms, 128 k-points, spin-polarised): from 13 s (bands at 1 k-point) to 74 s (bands at 320 k-points) on 16 vCPUs (AMD EPYC), summing to 3.8 min.", "BoltzTraP2, band interpolation and Boltzmann transport (24 atoms, 4 bands, 478 irreducible k-points): 5 s on 4 vCPUs (AMD EPYC).", "Together these used 60 vCPU-minutes."]}}